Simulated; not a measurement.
{"formula": "Na2RuNbO6", "space_group": "P2_1/c", "property": "magnetic ground state among collinear orders", "method": {"name": "r²SCAN", "program": "dft", "known_error": "On oxides and halides that come out as metals without a U in our tests, it told rightly whether a magnet has a net moment or is an antiferromagnet in 25 of 44, and gave moments to 32 of 38 that have no magnetic order. Its competing phases and elements may have used any of our builds. Put on one zero, their energies agreed within 0.13 meV per atom in nine of ten, but about one magnetic run in fifty ended in another state."}, "notes": ["The moments are spins alone, and a site's is that within a sphere whose radius is about 0.4 of its atom's shortest bond. That holds only a third to three quarters of a 4d or 5d ion's spin.", "A label such as O1 counts that element's sites, in the structure's order.", "Without a U, r²SCAN can turn an insulating oxide or halide with moments into a metal.", "r²SCAN can give a metal moments that are too large, or that the real one lacks, and can choose the wrong order."], "caution": "Some of these results are doubtful; see the notes after them.", "values": {"magnetic_order": "antiferromagnetic", "kind_of_order_is_decided_in_this_method": true, "net_moment_μB_per_formula_unit": 0.0, "site_moments_μB": {"Ru": [1.43, -1.43], "O1": [0.11, -0.11], "O2": [0.11, -0.11], "O3": [0.08, -0.08]}, "list_of_orders": [{"order": "the ground state's order (spins opposed in none of the Ru–Ru pairs at 5.39 Å, all at 5.42 Å and none at 5.45 Å)", "energy_meV_per_magnetic_atom": -130}, {"order": "spins opposed in all of the Ru–Ru pairs at 5.39 Å, half at 5.42 Å and all at 5.45 Å", "energy_meV_per_magnetic_atom": -126}, {"order": "spins opposed in none of the Ru–Ru pairs at 5.39 Å, half at 5.42 Å and all at 5.45 Å", "energy_meV_per_magnetic_atom": -111}, {"order": "spins opposed in all of the Ru–Ru pairs at 5.39 Å, half at 5.42 Å and none at 5.45 Å", "energy_meV_per_magnetic_atom": -106}, {"order": "parallel spins", "energy_meV_per_magnetic_atom": 0}]}, "structure": {"cell": {"a": 5.393, "b": 5.438, "c": 9.384, "beta": 125.05}, "sites": [["Na", "4e", 0.2464, 0.0275, 0.7498], ["Ru", "2a", 0, 0, 0], ["Nb", "2d", 0.5, 0, 0.5], ["O", "4e", 0.1742, 0.2122, 0.4685], ["O", "4e", 0.2566, 0.7072, 0.4682], ["O", "4e", 0.3093, 0.0121, 0.2472]], "relaxed_in": "r²SCAN", "starting_structure": "a calculated one from the Open Quantum Materials Database"}, "ground_state": {"method": "r²SCAN", "program": "dft", "energy_above_hull_meV_per_atom": 10}, "notes_on_the_results": {"notes": ["By their coarse meshes of k-points, the list's energies can be several meV off.", "With no atom moved, an order that alternates from cell to cell lies 4.2 meV per Ru lower than the order that the search found.", "Spins are parallel out to 5.39 Å, and opposed in 4/5 of the Ru–Ru pairs at 5.43 Å and in none at 7.66 Å. The spins form alternating (001) layers, 3.8 Å apart.", "This is the lowest state found from nine collinear starts. The list's distances and energies, per Ru, are from rougher runs with fewer k-points, on the structure relaxed from parallel spins. With the two compared states relaxed and with the full k-points, this state lies 136 meV per Ru below parallel spins. The list leaves out further states, from −100 up.", "The ground state leaves out spin–orbit coupling, which is strong on Ru, and can change or remove the moments, and with them the order and any gap."]}}